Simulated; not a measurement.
{"formula": "La3NbO7", "space_group": "Cmcm", "property": "a calculation that gave no result", "of": {"calculation": "band gap's change with temperature"}, "method": {"name": "the non-adiabatic theory of Allen, Heine and Cardona, with r²SCAN's electrons and harmonic phonons from displaced atoms in a supercell", "program": "VASP 6.6.1, and our DFT code for the ground state and the response to a field"}, "notes": ["The remaining notes are on the crystal's structure and ground state.", "A measured crystal that otherwise matches it is reported with a distortion to a lower symmetry, which the calculated one lacks.", "In a wide-gap oxide of Ti, V, Nb, Ta, Mo or W, the gap in r²SCAN is typically 0 to 15% below the measured edge of absorption, by our tests."], "structure": {"cell": {"a": 11.195, "b": 7.56, "c": 7.785}, "sites": [["La", "4a", 0, 0, 0], ["La", "8g", 0.2258, 0.3004, 0.25], ["Nb", "4b", 0, 0.5, 0], ["O", "4c", 0, 0.4352, 0.25], ["O", "8g", 0.13, 0.0254, 0.25], ["O", "16h", 0.1244, 0.3148, 0.5339]], "relaxed_in": "r²SCAN", "starting_structure": "a calculated one from the Materials Project"}, "ground_state": {"method": "r²SCAN", "program": "our DFT code", "energy_above_hull_meV_per_atom": 0, "magnetic_order": "none"}, "notes_on_the_results": {"notes": ["In VASP's runs for the vibrations, its electrons didn't reach self-consistency within our tolerance and number of steps."]}, "run_times": {"this_calculation": ["Our DFT code, r²SCAN single point (22 atoms, 36 k-points): 13 s on 4 vCPUs (AMD EPYC).", "Our DFT code, r²SCAN DFPT permittivity and Born charges with their ground state (22 atoms, 36 k-points, further k-points of its own for the field's response): 26 s on 16 vCPUs (AMD EPYC).", "The learned potential PET-MAD, relaxation, and quasi-harmonic phonons in supercells (22-atom unit cell): 12 min on 4 vCPUs (Intel Xeon).", "The learned potential PET-OMat, relaxation, and quasi-harmonic phonons in supercells (22-atom unit cell): 4.7 min on 4 vCPUs (Intel Xeon)."]}}